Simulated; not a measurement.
{"formula": "La2YMgTe5", "space_group": "Cmc2_1", "property": "electric field gradients and quadrupole couplings", "method": {"name": "r²SCAN+rVV10", "program": "dft", "known_error": "In our tests on 74 crystals, 83 quadrupole couplings of various elements lay typically 10% from the measured ones, and within 25% four times in five, though small ones can be far off."}, "notes": ["The gradients are for atoms at rest. Vzz is the tensor's principal value of largest size. A coupling is the size of eQVzz/h, for the isotope's tabulated quadrupole moment Q (Stone, IAEA, INDC(NDS)-0833, 2021). A site's number counts its element's sites in the structure's order.", "Spin–orbit coupling is left out, which can move the gradients at and beside Te. In our tests it moved some heavy elements' by next to nothing, and Bi's in Bi₂Se₃ by over half."], "caution": "Some of these results are doubtful; see the notes after them.", "values": {"sites": {"La1": {"Vzz_1e21_V_per_m2": 4.1, "asymmetry": 0.46, "Vzz_axis": "at 83° to its shortest bond (to Te)", "isotope": "139La", "quadrupole_coupling_size_MHz": 20.4, "highest_NQR_line_MHz": 4.28}, "La2": {"Vzz_1e21_V_per_m2": -5.6, "asymmetry": 0.34, "Vzz_axis": "along a", "isotope": "139La", "quadrupole_coupling_size_MHz": 27.9, "highest_NQR_line_MHz": 5.9}, "Y": {"Vzz_1e21_V_per_m2": -1.08, "asymmetry": 0.28}, "Mg": {"Vzz_1e21_V_per_m2": 1.85, "asymmetry": 0.32, "isotope": "25Mg", "quadrupole_coupling_size_MHz": 8.89, "highest_NQR_line_MHz": 2.62}, "Te1": {"Vzz_1e21_V_per_m2": 3.7, "asymmetry": 0.41}, "Te2": {"Vzz_1e21_V_per_m2": -6.24, "asymmetry": 0.02}, "Te3": {"Vzz_1e21_V_per_m2": 3.73, "asymmetry": 0.43}, "Te4": {"Vzz_1e21_V_per_m2": -7.91, "asymmetry": 0.9}, "Te5": {"Vzz_1e21_V_per_m2": -5.49, "asymmetry": 0.05}}}, "structure": {"cell": {"a": 4.404, "b": 19.025, "c": 13.557}, "sites": [["La", "4a", 0, 0.1129, 0], ["La", "4a", 0, 0.1322, 0.375], ["Y", "4a", 0, 0.2027, 0.6697], ["Mg", "4a", 0, 0.4472, 0.2331], ["Te", "4a", 0, 0.047, 0.6184], ["Te", "4a", 0, 0.2861, 0.0133], ["Te", "4a", 0, 0.3116, 0.3306], ["Te", "4a", 0, 0.3622, 0.6829], ["Te", "4a", 0, 0.4945, 0.9124]], "relaxed_in": "r²SCAN+rVV10", "starting_structure": "a calculated one from the Alexandria database"}, "ground_state": {"method": "r²SCAN+rVV10", "program": "dft", "energy_above_hull_meV_per_atom": 38, "magnetic_order": "none"}, "notes_on_the_results": {"notes": ["At Y, Mg, Te1, Te2, Te3, Te4 and Te5, a coarser mesh of k-points may change the gradient by up to a quarter, or by 0.04 × 10²¹ V/m² where it is small.", "Where the asymmetry is near 1, Vzz's sign and axis say little."]}, "run_times": {"this_property": ["r²SCAN+rVV10 single point with electric field gradients, 2 runs (18 atoms): 61 s (432 k-points) and 62 s (180 k-points) on 16 vCPUs."]}}